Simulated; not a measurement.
{"material": "amorphous Zn₅₂In₂₅Sn₂₃ oxide", "family": "amorphous oxide semiconductors", "design": {"base": "Zn", "second": "In", "second_percent": 25, "third": "Sn", "third_percent": 23, "fourth": null, "fourth_percent": 0}, "nominal_atomic_percent": {"In": 10.62, "O": 57.54, "Sn": 9.77, "Zn": 22.08}, "method": "One cell of this glass, which learned potentials quenched from the melt and DFT then relaxed. One cell's values scatter about the glass's. Springs kept the hot anions from pairing. So fast a quench leaves more disorder than a real glass has, and the composition may really crystallise or unmix. VASP then calculated the cells in r²SCAN+rVV10 at one k-point, without spin. A cell counts as relaxed if no force is over 0.15 eV/Å. A learned potential proposes how the ions follow a strain or a field, and directions in which it slides are pinned. That can leave one cell's modulus a fifth too high. The moduli are Voigt's averages, an upper bound. Neighbours are counted within 1.32 times the cation's usual distance to its three nearest anions, and their means are over the cations. The mean bond length averages each kind of bond's median. The formation energy is from the elements' crystals and molecules, whose runs had their own cutoff and k-meshes, with no correction. The electrons' responses are plain r²SCAN's. ε∞ is from our DFT code, by perturbation theory on a 3×3×3 mesh, with the cells as VASP had relaxed them. The ions' part of κ is VASP's, with Born charges from a finite field at one k-point. The spectrum is VASP's, of independent electrons on a 3×3×3 mesh, with the empty bands raised by HSE06's shift. Tauc's line is fitted where α is 30,000 to 200,000 per cm, and no gap is given where it ends well below the cells' lowest transitions. The index is at 633 nm, from our DFT code's ε∞, with that spectrum's dispersion.", "check_against_measurements": {"summary": "Against measurements on dense films and bulk glasses of oxides and oxynitrides, this method's mean error, and its root-mean-square error in a change, were: density 1% low and 5% (45 cases); Young's modulus 18% low and 21% (29 cases); index 1% high and 3% (34 cases); dielectric constant κ 3% low and 37% (76 cases); Tauc gap 13% low and 23% (31 cases, and 1 with no value). Over amorphous materials of all sorts, they were 1% high and 2% for 50 bond lengths, and 1% high and 13% for 53 coordination numbers. No formation energy or thermal conductivity was compared. Those cases had ε∞ from VASP's finite field at one k-point, so the index and κ with our DFT code's ε∞ haven't been compared with measurements.", "properties": {"density": {"bar": "met", "least_change_taken_as_resolved": "12%"}, "Young's modulus": {"bar": "missed, with an error in a change of 21% (23% among films), against a bar of 11% and 64% for predicting no change", "least_change_taken_as_resolved": "26%"}, "refractive index": {"bar": "missed, with an error in a change of 4.1% among films, against a bar of 3.5% and 19% for predicting no change", "least_change_taken_as_resolved": "7%"}, "dielectric constant κ": {"bar": "missed, with an error in a change of 37% (45% among films), against a bar of 15% and 90% for predicting no change", "least_change_taken_as_resolved": "57%"}, "mean bond length": {"bar": "missed, with an error in a change of 2.7% among films, against a bar of 2% and 22% for predicting no change", "least_change_taken_as_resolved": "4%"}, "mean coordination number": {"bar": "missed, with an error in a change of 13% (15% among films), against a bar of 10% and 69% for predicting no change", "least_change_taken_as_resolved": "17%"}}}, "atoms_in_the_cell": {"In": 12, "O": 58, "Sn": 9, "Zn": 22}, "density_g_per_cm3": 6.225, "youngs_modulus_gpa": 95.072, "mean_coordination": 4.907, "mean_bond_length_angstrom": 2.066, "formation_energy_ev_per_atom": -1.666, "static_dielectric_constant": 15.409, "refractive_index": 2.169, "bulk_modulus_gpa": 100.774, "shear_modulus_gpa": 35.402, "electronic_dielectric_constant": 4.383, "hse06_gap_between_levels_at_gamma_ev": 2.149, "failures": [], "structure_from_the_learned_potential": {"cubic_cell_side_angstrom": 10.885, "positions_angstrom": {"In": [[3.096, 0.165, 5.054], [1.272, 8.259, 9.677], [10.636, 5.494, 4.631], [6.352, 8.904, 1.441], [8.272, 6.675, 10.534], [0.153, 10.559, 3.982], [0.745, 1.341, 10.491], [0.913, 2.761, 3.194], [5.589, 4.184, 8.465], [8.64, 1.673, 9.182], [10.479, 8.29, 6.24], [3.8, 1.453, 8.596]], "O": [[3.517, 10.654, 7.166], [3.5, 6.974, 3.619], [10.864, 4.687, 2.704], [9.698, 2.272, 6.835], [10.161, 1.607, 3.974], [0.9, 3.718, 5.134], [1.382, 9.336, 5.122], [4.447, 8.359, 0.846], [4.156, 5.705, 8.485], [5.008, 0.037, 1.883], [10.43, 2.107, 1.392], [4.508, 9.698, 4.377], [2.65, 1.667, 0.356], [9.892, 5.326, 0.011], [7.356, 10.384, 0.448], [4.569, 2.765, 7.165], [1.307, 0.953, 5.865], [9.936, 8.164, 10.367], [8.724, 5.024, 5.186], [9.943, 10.12, 2.245], [4.465, 3.049, 9.826], [6.604, 7.067, 4.194], [1.642, 4.142, 7.823], [7.608, 1.299, 3.058], [1.219, 6.407, 8.896], [7.869, 4.34, 2.014], [10.429, 2.782, 9.416], [2.733, 3.6, 2.507], [1.413, 7.422, 1.082], [1.026, 6.561, 6.006], [6.873, 0.324, 5.609], [7.97, 10.713, 8.359], [1.926, 0.721, 3.248], [3.395, 8.331, 9.236], [6.626, 7.933, 9.634], [0.373, 9.264, 8.013], [7.483, 2.825, 5.427], [1.595, 10.014, 0.005], [10.002, 7.547, 4.296], [1.654, 1.425, 8.469], [3.53, 7.388, 6.347], [9.825, 0.234, 10.385], [6.667, 5.252, 10.111], [7.185, 9.497, 3.232], [5.805, 4.487, 3.804], [5.166, 2.914, 1.432], [7.359, 2.95, 8.188], [4.118, 5.601, 0.66], [7.679, 2.078, 0.188], [9.695, 5.2, 7.981], [4.683, 1.589, 4.387], [1.529, 4.34, 10.873], [9.451, 10.232, 5.485], [6.806, 5.385, 7.117], [7.539, 7.199, 1.553], [4.946, 0.098, 9.84], [8.732, 8.211, 7.407], [5.975, 8.542, 6.801]], "Sn": [[0.197, 4.679, 9.318], [8.73, 1.218, 5.255], [8.473, 4.071, 6.934], [2.51, 5.994, 7.412], [8.811, 0.704, 1.351], [5.961, 0.092, 3.717], [3.267, 7.023, 1.723], [0.848, 2.612, 6.817], [3.372, 3.619, 0.539]], "Zn": [[2.268, 7.692, 4.848], [6.666, 3.84, 0.516], [6.667, 5.829, 2.585], [6.608, 9.923, 9.493], [0.634, 5.664, 1.198], [3.579, 9.78, 10.57], [5.815, 1.985, 6.072], [8.278, 8.015, 3.749], [9.565, 3.847, 1.327], [3.183, 0.612, 1.856], [10.827, 9.145, 0.926], [4.874, 6.84, 9.933], [7.36, 3.25, 3.486], [4.22, 8.865, 7.553], [1.538, 10.598, 7.414], [5.115, 7.965, 5.025], [5.79, 1.22, 0.454], [9.433, 9.479, 8.977], [7.071, 7.211, 7.751], [6.669, 5.481, 5.227], [4.433, 3.258, 3.328], [7.578, 9.682, 6.652]]}}, "structure_relaxed_by_dft": {"cubic_cell_side_angstrom": 10.868, "positions_angstrom": {"In": [[3.088, 0.164, 5.044], [1.267, 8.255, 9.667], [10.625, 5.488, 4.62], [6.357, 8.882, 1.412], [8.276, 6.668, 10.509], [0.148, 10.541, 3.994], [0.748, 1.323, 10.474], [0.902, 2.75, 3.181], [5.576, 4.184, 8.449], [8.629, 1.676, 9.156], [10.458, 8.268, 6.24], [3.794, 1.457, 8.574]], "O": [[3.516, 10.651, 7.145], [3.484, 6.925, 3.62], [10.836, 4.677, 2.701], [9.68, 2.268, 6.839], [10.127, 1.606, 3.965], [0.902, 3.707, 5.123], [1.382, 9.318, 5.132], [4.454, 8.315, 0.825], [4.146, 5.701, 8.484], [4.99, 0.012, 1.864], [10.422, 2.089, 1.388], [4.488, 9.671, 4.362], [2.646, 1.669, 0.351], [9.881, 5.318, 0.021], [7.343, 10.381, 0.434], [4.541, 2.782, 7.138], [1.292, 0.943, 5.852], [9.933, 8.145, 10.363], [8.718, 5.053, 5.204], [9.921, 10.098, 2.26], [4.461, 3.044, 9.806], [6.601, 7.066, 4.178], [1.647, 4.135, 7.815], [7.579, 1.286, 3.032], [1.217, 6.403, 8.888], [7.848, 4.334, 2.008], [10.42, 2.776, 9.411], [2.717, 3.603, 2.508], [1.417, 7.419, 1.093], [1.021, 6.547, 6.007], [6.851, 0.33, 5.588], [7.958, 10.712, 8.324], [1.915, 0.71, 3.243], [3.377, 8.329, 9.213], [6.627, 7.936, 9.635], [0.366, 9.25, 8.007], [7.475, 2.837, 5.408], [1.607, 10.006, 0.03], [10.007, 7.544, 4.28], [1.653, 1.421, 8.455], [3.538, 7.369, 6.331], [9.809, 0.224, 10.358], [6.657, 5.267, 10.092], [7.179, 9.483, 3.207], [5.782, 4.481, 3.804], [5.16, 2.902, 1.436], [7.332, 2.947, 8.172], [4.111, 5.579, 0.656], [7.677, 2.086, 0.181], [9.66, 5.193, 8.003], [4.669, 1.578, 4.375], [1.535, 4.343, 10.864], [9.43, 10.215, 5.499], [6.784, 5.384, 7.109], [7.576, 7.2, 1.558], [4.944, 0.111, 9.813], [8.728, 8.183, 7.418], [5.973, 8.541, 6.795]], "Sn": [[0.203, 4.673, 9.315], [8.709, 1.223, 5.26], [8.453, 4.079, 6.93], [2.505, 5.985, 7.407], [8.797, 0.698, 1.347], [5.942, 0.078, 3.7], [3.273, 6.999, 1.724], [0.849, 2.605, 6.808], [3.369, 3.608, 0.543]], "Zn": [[2.264, 7.678, 4.839], [6.656, 3.837, 0.505], [6.675, 5.826, 2.59], [6.596, 9.919, 9.453], [0.628, 5.661, 1.209], [3.59, 9.767, 10.548], [5.8, 1.998, 6.055], [8.288, 8.003, 3.693], [9.541, 3.828, 1.315], [3.165, 0.589, 1.84], [10.818, 9.104, 0.962], [4.886, 6.826, 9.93], [7.294, 3.213, 3.446], [4.217, 8.859, 7.538], [1.534, 10.572, 7.405], [5.107, 7.944, 5.021], [5.787, 1.216, 0.455], [9.411, 9.471, 8.977], [7.057, 7.203, 7.738], [6.655, 5.476, 5.215], [4.41, 3.249, 3.332], [7.582, 9.668, 6.626]]}}, "run_times": ["r²SCAN response to a field in our DFT code, 4 runs (99 to 101 atoms): 28 to 29 s each on one H100."]}